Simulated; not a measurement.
{"formula": "CaPaF6", "space_group": "Fm-3m", "property": "magnetic ground state among collinear orders", "method": {"name": "r²SCAN", "program": "dft", "known_error": "On compounds of Ce, Yb and the actinides in our tests, it told rightly whether a magnet has a net moment or is an antiferromagnet in 29 of 41, and gave moments to 30 of 43 that have no magnetic order. Its competing phases and elements may have used any of our builds. Put on one zero, their energies agreed within 0.13 meV per atom in nine of ten, but about one magnetic run in fifty ended in another state."}, "notes": ["The moments are spins alone, and a site's is that within a sphere whose radius is about 0.4 of its atom's shortest bond.", "The values with spin–orbit coupling rest on a further run, with no atom moved and the spins started along c. All the others leave it out.", "Few compounds of Pa have been made, so a missing competing phase is likelier than usual.", "A partly filled 5f shell has several states in r²SCAN, and a calculation can end in one that is up to 0.1 eV per atom above the lowest, with another gap and another ranking of the magnetic orders.", "The moments on protactinium are the spins alone, without the orbital moment, which opposes the spin and is usually as large or larger. The real moments on protactinium, and their order, may be quite different, or they may vanish.", "r²SCAN puts the filled 5f levels of protactinium too high and the empty ones too low, so the real gap may be much wider than r²SCAN's, as it was by 1.5 to 2 eV in our tests of three dioxides.", "With spin–orbit coupling a gap in r²SCAN is usually too narrow, so it needn't be nearer the real one than the gap without."], "caution": "Some of these results are doubtful; see the notes after them.", "values": {"magnetic_order": "ferromagnetic", "kind_of_order_is_decided_in_this_method": false, "net_moment_μB_per_formula_unit": 1.0, "magnetisation_T": 0.066, "site_moments_μB": {"Pa": 0.8}, "with_spin_orbit": {"sizes_of_spin_moments_μB": {"Pa": 0.75}, "net_spin_moment_μB_per_formula_unit": 0.95}, "without_it_on_the_same_k_points": {"sizes_of_spin_moments_μB": {"Pa": 0.8}, "net_spin_moment_μB_per_formula_unit": 1.0}, "list_of_orders": [{"order": "spins opposed in half of the Pa–Pa pairs at 6.30 Å", "energy_meV_per_magnetic_atom": 0.0}, {"order": "spins opposed in 2/3 of the Pa–Pa pairs at 6.30 Å", "energy_meV_per_magnetic_atom": 0.0}, {"order": "parallel spins", "energy_meV_per_magnetic_atom": 0}, {"order": "no moments", "energy_meV_per_magnetic_atom": 606}]}, "structure": {"cell": {"a": 8.911}, "sites": [["Ca", "4a", 0, 0, 0], ["Pa", "4b", 0.5, 0.5, 0.5], ["F", "24e", 0.2529, 0, 0]], "relaxed_in": "r²SCAN", "starting_structure": "a calculated one from the Open Quantum Materials Database"}, "ground_state": {"method": "r²SCAN", "program": "dft", "energy_above_hull_meV_per_atom": 46}, "notes_on_the_results": {"notes": ["By their coarse meshes of k-points, the list's energies can be several meV off.", "The lowest orders that were compared lie within 1 meV per magnetic atom of each other, so in this method the crystal would order only below about 10 K, if at all, unless other pairs of spins couple more strongly.", "The magnetic order is undecided, since the lowest states are too close to rank with confidence. One of them has opposed spins and no net moment, and the values are for another.", "This is the lowest state found from four collinear starts. The list's distances and energies, per Pa, are from rougher runs with fewer k-points, on the structure relaxed from parallel spins. With the full k-points, and relaxed only where that promised a gain, the best other state lies within 0.1 meV per Pa of it. In the list, the state at +606 is a metal."]}}